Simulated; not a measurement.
{"property": "binding of a point defect to a dislocation", "host": "ZnSe", "host_structure": "zinc-blende", "dislocation": "30° Shockley partial", "burgers_vector": "1/6⟨112⟩, 2.31 Å long", "line": "⟨110⟩", "glide_plane": "{111}", "core": "Se core", "form": "a bonding that the learned potential proposed", "defect": "In in place of Zn", "series": ["Substitutes for Zn, and its vacancy, at the 30° Shockley partial (Se core) in ZnSe, by defect", "In in place of Zn at the dislocations of ZnSe, by dislocation"], "definition": "The defect's energy in the perfect crystal less that at its best place found at the core, each over the same cell without it, so that a positive value means attraction. The defect is defined by the atoms added and removed, and may take any shape. The main value has the Fermi level at the middle of each method's own gap, and on each side the charge that HSE06 makes stable there, among those found. The cores' own bands keep their filling.", "cell": "A periodic cell of 576 atoms, 16.0 Å long along the line, has two straight dislocations of opposite sign, joined by a ribbon of intrinsic stacking fault. Each lies 19 Å from the nearest other, and the cell was strained to cancel its mean stress, except along the line. The two cores are chemically unlike, and can carry opposite charges, which shifts each one's electrostatic potential. One dislocation takes the defect.", "method": "Plane-wave PAW DFT in our DFT code, at 0 K, with no vibrations or spin–orbit coupling. Every run has a cutoff of 330 eV (the middle of its fade, and below the program's default for many elements), with our DFT code's larger frozen core for Se, and Gaussian smearing of 0.01 eV. r²SCAN relaxed the structures, at its own lattice. The values in HSE06 and a dielectric-dependent r²SCAN hybrid (15.6% exact exchange, which is 1/ε∞ in r²SCAN) are single points on those. Each supercell's energy follows our DFT code's search for lower electronic states, magnetic ones included. The reference is a perfect supercell of 576 atoms with the same length along the line. Forces are under 0.02 eV/Å, at the k-point (¼, ¼, ¼). Charged cells have Kumagai and Oba's correction, with r²SCAN's static permittivity (a mean of 9.5), and the two cells are aligned by the potential at the atoms farthest from the cores. A charge counts only where our own test finds its carriers bound to the defect, and not spread through the cell or along a core. A carrier that only a hybrid's own relaxation would trap is missed.", "search": "At the core the learned potential PET-MAD made 62 relaxations, from unlike sites and from random leaps. At each charge of the main search another learned potential relaxed 42 starts. DFT relaxed 23 structures: the lowest of those and some sites picked for their strain or bonding, and at other charges its own lowest and some with a bond opened. The perfect crystal was searched likewise, with 6 in DFT.", "known_errors": "This kind of calculation missed its small check against measurements. In Si, r²SCAN binds neutral O 44% and neutral B 90% more strongly than measured, and neutral Au 53% more weakly, though measurements average over sites. A weaker check of sites, mostly against images of nitride alloys, passed with 9 of 10: in eight cases in GaN, AlN and diamond (four from one experiment) r²SCAN puts the solute on the observed side of the core, as its size alone would, and in GaN it picks the dislocation that gathers more Al, but not the one that gathers more Mg. Binding energies in other hosts, and the charge levels, are unchecked. In 15 repeats, a cell with 1.8 times the atoms changed r²SCAN's binding by 0.025 eV (3%) on average, and by up to 0.08 eV (20%) for a charged dopant in GaAs. In 5, a longer line changed it by 0.016 eV (1%) on average. In 29 random cases, two searches from different seeds, one twice as wide and neither with exchanges of atoms, gave main values within 0.05 eV in 25. For a vacancy and an interstitial in SiC they differed by 0.6 and 0.7 eV (19 and 66%). In 6 cases the energy at some charge differed by over 0.1 eV, so the other charges and the levels are less sure. On 67 bindings in 14 semiconductors, r²SCAN in VASP differed by 0.024 eV (2%) on average, and at most by 0.18 eV (43%), for Cu in InP. That leaves out five in which VASP ended in another spin state, and those in which it gave no value. In 58 tests of r²SCAN, PBEsol and RPBE on small cells, these settings gave forces within 0.5% of those at 600 eV with the default cores.", "doubts": ["A charged defect's binding here includes the electrostatic potential of a charged line, which depends on the distance to the other core, and in a real crystal on its screening."], "charge": {"at_the_core": 1, "in_the_perfect_crystal": 1}, "binding_energy_eV": {"r²SCAN": 0.86, "HSE06": 0.89, "dielectric-dependent r²SCAN hybrid": 0.9}, "agreement": "All find attraction. They span 0.04 eV, or 5% of their mean size.", "by_charge": {"+3": {"r²SCAN at the core": "4 Se at 2.55–2.85 Å, 0.0 μB, but not stable while the clean core is neutral, so the core itself may hold these carriers", "r²SCAN in the perfect crystal": "not calculated"}, "+2": {"r²SCAN at the core": "5 Se at 2.53–3.05 Å, 1.0 μB, but not stable while the clean core is neutral, so the core itself may hold these carriers", "r²SCAN in the perfect crystal": "not calculated"}, "+1": {"r²SCAN at the core": "4 Se at 2.54–2.82 Å, 0.0 μB", "r²SCAN in the perfect crystal": "4 Se at 2.59 Å, 0.0 μB", "binding_eV": {"r²SCAN": 0.86, "HSE06": 0.89}}, "0": {"r²SCAN at the core": "leaves electrons in a band", "r²SCAN in the perfect crystal": "leaves electrons in a band"}, "−1": {"r²SCAN at the core": "leaves electrons in a band", "r²SCAN in the perfect crystal": "3 Se + 3 Zn at 2.75–3.06 Å, 0.0 μB, and metastable, as freeing carriers to a band gains 0.75 eV"}, "−3": {"r²SCAN at the core": "not calculated", "r²SCAN in the perfect crystal": "leaves electrons in a band"}}, "charge_levels": {"about": "Transitions between the charges that count, in eV above the perfect crystal's valence edge, so with no shallow, hydrogen-like ones. HSE06 has only the charges that r²SCAN makes stable, or nearly so, in or near its gap, at the core or in the crystal. The core's are given only within the window in which the clean core stays neutral, as judged by the clean array's bands and by opening or forming a bond to trap two carriers, with like trials of one. Here it's narrowed by a deeper trap, which separate runs found by relaxing a guest's charged form without the guest.", "r²SCAN": {"crystal's_gap": 1.88, "in_the_perfect_crystal": "none found", "window": [0.73, 1.77], "at_the_core": "none found", "binding_eV_with_the_Fermi_level_at_the_window's_ends": [0.86, 0.86]}, "HSE06": {"crystal's_gap": 2.42, "in_the_perfect_crystal": "none found", "window": [1.09, 2.31], "at_the_core": "none found", "binding_eV_with_the_Fermi_level_at_the_window's_ends": [0.89, 0.89]}}, "by_place": {"about": "r²SCAN's binding at each unlike place that it relaxed, with the charge +1 there and in the perfect crystal.", "columns": ["x from the core's middle (Å)", "y", "the clean site's volume (% over the crystal's)", "nearest atoms", "binding (eV)"], "rows": [[-0.4, 0.3, -2.2, "4 Se at 2.54–2.82 Å", 0.86], [-0.4, 0.3, -2.1, "4 Se at 2.54–2.82 Å", 0.86], [-0.1, 0.3, -2.1, "5 Se at 2.53–3.02 Å", 0.79], [2.1, 3.6, 4.1, "4 Se at 2.59–2.64 Å", 0.38], [10.8, -9.3, 0.0, "4 Se at 2.59 Å", 0.0, "between the dislocations"]]}, "structures_in_r²SCAN": {"about": "Of the main states. Atoms are given in Å from the guest, with z along the line, and at the core y normal to {111}. The crystal's nearest neighbours are 2.45 Å apart. A Löwdin charge depends on its basis, and suits only a comparison of the two places.", "clean_core": {"period_ang": 8.01, "in_8.01_ang_of_line": {"rings_of_3_4_5_or_7_atoms": {"4": 1}, "atoms_without_their_four_usual_neighbours": {"Se bonded to 3 Zn": 2}}, "shortest_and_longest_bonds_ang": {"Zn–Se": [2.36, 2.58]}, "least_and_greatest_bond_angle_deg": [85, 134]}, "at_the_core": {"ang_from_the_core's_middle": 0.5, "side": "level with its middle", "clean_site's_Voronoi_volume_percent_over_the_crystal's": -2.2, "clean_site's_neighbours": {"Se": 4}, "electron's_potential_energy_at_the_clean_site_over_the_far_atoms'_eV": 0.67, "nearest_atoms": "4 Se at 2.54–2.82 Å", "ang_off_its_site": 0.34, "host_atoms_that_moved_over_0.3_bonds": 1, "Lowdin_charge_e": 0.41, "moment_added_to_the_cell_muB": 0.0, "charge_correction_eV": 0.08, "atoms": ["In 0.00 0.00 0.00", "Se 1.89 -0.86 -1.47", "Se -1.56 -0.76 1.85", "Se 0.16 2.64 0.15", "Se -1.45 -0.66 -2.32", "Se 1.74 -0.73 2.63", "Zn -1.57 -3.15 1.45", "Zn 1.93 -3.19 -0.87", "Se -0.40 -3.97 -0.57", "Zn -1.08 3.39 -1.93", "Zn -3.75 0.18 1.67", "Zn -1.04 3.32 2.20", "Zn -0.08 0.10 -4.21", "Zn 4.05 0.13 -1.22", "Zn 2.57 3.36 0.39", "Zn -1.52 -3.10 -2.54", "Zn -3.71 0.19 -2.31"]}, "in_the_perfect_crystal": {"nearest_atoms": "4 Se at 2.59 Å", "ang_off_its_site": 0.0, "host_atoms_that_moved_over_0.3_bonds": 0, "Lowdin_charge_e": 0.41, "moment_added_to_the_cell_muB": 0.0, "charge_correction_eV": 0.08, "atoms": ["In 0.00 0.00 0.00", "Se 1.22 -0.86 -2.11", "Se 1.22 -0.86 2.11", "Se 0.00 2.59 0.00", "Se -2.44 -0.86 0.00", "Zn -0.03 0.02 -4.08", "Zn -0.03 0.02 4.08", "Zn 3.55 0.02 -2.02", "Zn -1.20 3.32 -2.07", "Zn 3.55 0.02 2.02", "Zn -3.53 0.02 2.07", "Zn -3.53 0.02 -2.07", "Zn -2.33 -3.36 0.00", "Zn -1.20 3.32 2.07", "Zn 1.16 -3.36 2.02", "Zn 2.39 3.32 0.00", "Zn 1.17 -3.36 -2.02"]}}, "run_times": ["r²SCAN relaxation of the host alone in the dipole's cell, with a search for lower electronic states, in our DFT code (576 atoms): 45 s on one H100.", "a search of a defect's sites and shapes, with the learned potential PET-MAD, 2 runs (576 atoms): 206 to 293 s each on 16 vCPUs (AMD EPYC).", "r²SCAN relaxation of the defect in the dipole's cell, with a search for lower electronic states, in our DFT code, 23 runs (576 atoms): 44 to 165 s each on one H100.", "relaxations with a learned potential, and not DFT, 9 runs (576 atoms): 3 to 10 s each on one shared H100.", "r²SCAN relaxation of the host after the guest has left, in the dipole's cell, with a search for lower electronic states, in our DFT code, 5 runs (576 atoms): 45 to 66 s each on one H100.", "HSE06 single point of the defect in the dipole's cell, with a search for lower electronic states, in our DFT code, 3 runs (576 atoms): 99 to 104 s each on one H100.", "HSE06 single point of the host alone in the dipole's cell, with a search for lower electronic states, in our DFT code (576 atoms): 102 s on one H100.", "r²SCAN relaxation of carriers that the clean core traps, in the dipole's cell, with a search for lower electronic states, in our DFT code, 7 runs (576 atoms): 47 to 299 s each on one H100.", "HSE06 single point of carriers that the clean core traps, in the dipole's cell, with a search for lower electronic states, in our DFT code, 3 runs (576 atoms): 99 to 110 s each on one H100.", "dielectric-dependent r²SCAN hybrid single point of the defect in the dipole's cell, with a search for lower electronic states, in our DFT code (576 atoms): 139 s on one H100.", "dielectric-dependent r²SCAN hybrid single point of the host alone in the dipole's cell, with a search for lower electronic states, in our DFT code (576 atoms): 134 s on one H100.", "r²SCAN relaxation of the host alone in the perfect supercell, with a search for lower electronic states, in our DFT code (576 atoms): 46 s on one H100.", "r²SCAN relaxation of the defect in the perfect supercell, with a search for lower electronic states, in our DFT code, 6 runs (576 atoms): 44 to 99 s each on one H100.", "HSE06 single point of the defect in the perfect supercell, with a search for lower electronic states, in our DFT code, 2 runs (576 atoms): 100 to 101 s each on one H100.", "HSE06 single point of the host alone in the perfect supercell, with a search for lower electronic states, in our DFT code (576 atoms): 96 s on one H100.", "dielectric-dependent r²SCAN hybrid single point of the defect in the perfect supercell, with a search for lower electronic states, in our DFT code (576 atoms): 134 s on one H100.", "dielectric-dependent r²SCAN hybrid single point of the host alone in the perfect supercell, with a search for lower electronic states, in our DFT code (576 atoms): 143 s on one H100."]}